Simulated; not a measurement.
{"material": "amorphous SiTiO₄ on InGaP₂", "family": "amorphous insulators on silicon, germanium and other cubic channels", "design": {"channel": "InGaP2", "host": "Si", "guest": "Ti", "share": 0.5, "nitrogen": 0}, "what": "one periodic stack of amorphous SiTiO₄ and InGaP₂(001), with two interfaces", "formula": "Ga24In24Ti23O104P40Si23", "method": "A stack is periodic, with two abrupt interfaces on InGaP₂(001), and has no native oxide, interlayer, hydrogen or fixed charge. Both of the channel's faces end in Ga and In. The insulator has just enough extra anions to take the electrons of the faces' cut bonds. The channel is an unstrained, ordered cell of eight atoms, and not a random alloy. The insulator was melted and quenched between the faces by the learned potential PET-MAD, with every mass set to 25 u, under restraints that keep the channel whole, its back bonds free of anions, the anions apart and the film unpolarised. Then r²SCAN relaxed it for up to about eight steps at one k-point, with the channel's inner planes held, and lined up the two sides by the potentials at their atoms. The insulator's edges are medians over 6 cells of the glass alone, which PET-MAD quenched and r²SCAN relaxed. They are from PBE0 with 1/ε∞ of exact exchange, in one snapshot of PET-MAD's zero-point and 300 K vibrations. The channel's edges are HSE06's at r²SCAN's lattice, with the valence edge raised as spin–orbit coupling raises r²SCAN's. The code is our DFT code, but for the channel's lattice and spin–orbit shift and the glass's ε∞, which are VASP's.", "check_against_measurements": {"summary": "This method failed its check, against internal photoemission from one group on 12 channels and photoemission from seven groups on silicon. Between channels, a change in the insulator's conduction edge over the channel's valence edge was 0.68 eV off (root mean square), where 0.5 was allowed and predicting no change gives 0.70. A change of insulator was 0.69 eV off for electrons, against 0.64, and 0.87 for holes, against 0.92. Without silica, both were about twice as far off as predicting no change. Against internal photoemission, the conduction edges of insulators other than silica lay 0.5 eV too low on silicon, on average, and 0.5 eV too high on germanium. Barriers for holes were 0.7 eV too high on average, and Al₂O₃'s and HfO₂'s on silicon 0.9 to 2.3 eV too high. Nine of the alloy channels weren't compared, SiGe among them. The channel's gap, which the barrier for electrons subtracts, is unchecked, as are the density, the permittivity and the bonds.", "properties": {}}, "caveats": ["The potential feels no long-range field, and it sets where the ions near the interface end up, and so the interface's dipole. Melting eight pairs again in r²SCAN moved their mean barriers by up to 0.7 eV, and the standard errors leave that out.", "A stack has a gap if r²SCAN gives it over 0.3 eV at its one k-point. The others are averaged in, and the mean is unsound if they are the majority.", "By our own rule, a cell is partly crystallised if its cations' strongest Bragg peak is over half a perfect crystal's. Glassy ones have 0.15 to 0.4 of it, and some lie between.", "The hybrid's gaps of these glasses can miss those of real films by about 2 eV either way. Silica's is 9.9 eV against a measured 8.9 (Afanas'ev and Stesmans, 2000)."], "this_stack": {"electron_barrier_ev": 1.748, "hole_barrier_ev": 3.091, "r2scan_gap_at_one_k_point_ev": 1.66}, "mean_of_all_stacks": {"electron_barrier_ev": 1.81, "hole_barrier_ev": 3.028, "percent_with_a_gap": 100.0}, "partly_crystallised": false, "strongest_bragg_peak_of_the_cations": 0.164, "mean_atom_of_the_channel_faces": {"bonds_to_insulator_anions": 2.312, "bonds_to_insulator_cations": 0.125, "bonds_along_the_face": 0.0, "share_with_under_four_bonds": 0.0}, "largest_force_left_ev_angstrom": 0.281, "quench_ps": 13.8, "structure_from_learned_potential": {"lattice_angstrom": [[11.355, 0.0, 0.0], [0.0, 11.355, 0.0], [0.0, 0.0, 33.538]], "sites_fractional": [["Ga", 0.0171, 0.0329, 0.4206], ["In", 0.2377, 0.2749, 0.4261], ["Ga", 0.9802, 0.495, 0.4141], ["In", 0.2244, 0.7328, 0.4308], ["Ga", 0.4739, 0.9838, 0.4159], ["In", 0.7686, 0.2505, 0.4186], ["Ga", 0.5014, 0.487, 0.4195], ["In", 0.716, 0.7257, 0.4317], ["P", 0.1096, 0.3784, 0.3762], ["P", 0.3741, 0.137, 0.3823], ["P", 0.1097, 0.8718, 0.3847], ["P", 0.3777, 0.6234, 0.3857], ["P", 0.6199, 0.3699, 0.3791], ["P", 0.8965, 0.132, 0.3743], ["P", 0.6107, 0.8644, 0.3825], ["P", 0.8689, 0.6375, 0.3822], ["Ga", 0.0039, 0.253, 0.3343], ["In", 0.2466, 0.9976, 0.3408], ["Ga", 0.9953, 0.7551, 0.3399], ["In", 0.2527, 0.5032, 0.3381], ["Ga", 0.4981, 0.248, 0.339], ["In", 0.7492, 0.9969, 0.3406], ["Ga", 0.4954, 0.7459, 0.3396], ["In", 0.7493, 0.5015, 0.3381], ["P", 0.1144, 0.125, 0.2962], ["P", 0.3856, 0.375, 0.2962], ["P", 0.1144, 0.625, 0.2962], ["P", 0.3856, 0.875, 0.2962], ["P", 0.6144, 0.125, 0.2962], ["P", 0.8856, 0.375, 0.2962], ["P", 0.6144, 0.625, 0.2962], ["P", 0.8856, 0.875, 0.2962], ["Ga", 0.0, 0.0, 0.2539], ["In", 0.25, 0.25, 0.2539], ["Ga", 0.0, 0.5, 0.2539], ["In", 0.25, 0.75, 0.2539], ["Ga", 0.5, 0.0, 0.2539], ["In", 0.75, 0.25, 0.2539], ["Ga", 0.5, 0.5, 0.2539], ["In", 0.75, 0.75, 0.2539], ["P", 0.1144, 0.375, 0.2116], ["P", 0.3856, 0.125, 0.2116], ["P", 0.1144, 0.875, 0.2116], ["P", 0.3856, 0.625, 0.2116], ["P", 0.6144, 0.375, 0.2116], ["P", 0.8856, 0.125, 0.2116], ["P", 0.6144, 0.875, 0.2116], ["P", 0.8856, 0.625, 0.2116], ["Ga", 0.0, 0.25, 0.1693], ["In", 0.25, 0.0, 0.1693], ["Ga", 0.0, 0.75, 0.1693], ["In", 0.25, 0.5, 0.1693], ["Ga", 0.5, 0.25, 0.1693], ["In", 0.75, 0.0, 0.1693], ["Ga", 0.5, 0.75, 0.1693], ["In", 0.75, 0.5, 0.1693], ["P", 0.1144, 0.125, 0.127], ["P", 0.3856, 0.375, 0.127], ["P", 0.1144, 0.625, 0.127], ["P", 0.3856, 0.875, 0.127], ["P", 0.6144, 0.125, 0.127], ["P", 0.8856, 0.375, 0.127], ["P", 0.6144, 0.625, 0.127], ["P", 0.8856, 0.875, 0.127], ["Ga", 0.01, 0.9954, 0.0852], ["In", 0.2535, 0.2498, 0.0826], ["Ga", 0.9964, 0.5043, 0.0865], ["In", 0.256, 0.744, 0.0837], ["Ga", 0.4992, 0.0024, 0.0863], ["In", 0.7533, 0.2499, 0.0813], ["Ga", 0.5067, 0.4899, 0.0816], ["In", 0.755, 0.7433, 0.0856], ["P", 0.1228, 0.3996, 0.0436], ["P", 0.3952, 0.1241, 0.0402], ["P", 0.1247, 0.8717, 0.0411], ["P", 0.3892, 0.6192, 0.0377], ["P", 0.6191, 0.372, 0.0365], ["P", 0.9049, 0.121, 0.0431], ["P", 0.622, 0.8802, 0.0481], ["P", 0.8799, 0.6133, 0.0416], ["Ga", 0.998, 0.285, 0.0067], ["In", 0.2795, 0.9832, 0.9965], ["Ga", 0.9893, 0.7536, 0.0055], ["In", 0.2254, 0.5356, 0.9922], ["Ga", 0.54, 0.1906, 0.9894], ["In", 0.7717, 0.9776, 0.0033], ["Ga", 0.5249, 0.7461, 0.0058], ["In", 0.7408, 0.5095, 0.9884], ["Ti", 0.7569, 0.7614, 0.9398], ["Si", 0.1431, 0.372, 0.6481], ["Ti", 0.3966, 0.8782, 0.6462], ["O", 0.0986, 0.2585, 0.9607], ["Si", 0.7306, 0.3456, 0.7808], ["O", 0.9855, 0.5299, 0.8063], ["O", 0.9703, 0.4915, 0.5082], ["O", 0.0436, 0.4773, 0.9218], ["O", 0.2045, 0.045, 0.8352], ["O", 0.8847, 0.9778, 0.4467], ["Ti", 0.8348, 0.5599, 0.8014], ["O", 0.5063, 0.1085, 0.8574], ["Ti", 0.1658, 0.7205, 0.5458], ["O", 0.1351, 0.3888, 0.8582], ["O", 0.7519, 0.7889, 0.4862], ["O", 0.7931, 0.2254, 0.7925], ["O", 0.417, 0.2994, 0.8053], ["Ti", 0.1223, 0.2386, 0.7349], ["O", 0.717, 0.441, 0.8178], ["Ti", 0.581, 0.5589, 0.5111], ["O", 0.4768, 0.0635, 0.9599], ["O", 0.6266, 0.8972, 0.8417], ["O", 0.2267, 0.8959, 0.7746], ["O", 0.6537, 0.6784, 0.9783], ["O", 0.6106, 0.8296, 0.5576], ["Ti", 0.9235, 0.1313, 0.7803], ["O", 0.8614, 0.1952, 0.4727], ["O", 0.8777, 0.2878, 0.6001], ["O", 0.0059, 0.2612, 0.5353], ["Si", 0.5137, 0.9342, 0.9452], ["O", 0.9575, 0.7644, 0.7314], ["O", 0.1306, 0.3614, 0.4773], ["O", 0.1082, 0.9003, 0.558], ["Si", 0.5985, 0.0939, 0.4779], ["Si", 0.9751, 0.9572, 0.5595], ["O", 0.282, 0.3591, 0.6565], ["O", 0.4032, 0.9262, 0.8251], ["O", 0.1685, 0.6804, 0.7234], ["O", 0.0703, 0.3542, 0.69], ["O", 0.3963, 0.7238, 0.7703], ["O", 0.7905, 0.6037, 0.8536], ["Ti", 0.9066, 0.8292, 0.7772], ["O", 0.1295, 0.5024, 0.6302], ["Si", 0.0228, 0.2037, 0.5819], ["O", 0.8652, 0.9809, 0.7721], ["O", 0.461, 0.7585, 0.619], ["O", 0.0843, 0.6584, 0.9695], ["Ti", 0.2813, 0.7861, 0.7399], ["O", 0.1649, 0.3448, 0.7733], ["O", 0.9526, 0.2771, 0.7408], ["O", 0.3785, 0.1196, 0.5798], ["O", 0.6083, 0.3145, 0.7594], ["O", 0.2927, 0.7174, 0.5714], ["O", 0.9651, 0.0723, 0.5904], ["O", 0.9063, 0.5237, 0.6171], ["O", 0.3148, 0.2797, 0.8875], ["Ti", 0.6474, 0.5342, 0.8698], ["O", 0.9514, 0.0269, 0.5172], ["O", 0.2419, 0.041, 0.5048], ["O", 0.2425, 0.181, 0.7023], ["Ti", 0.3303, 0.9214, 0.4889], ["Si", 0.9273, 0.401, 0.7166], ["O", 0.092, 0.2766, 0.6164], ["O", 0.0426, 0.9418, 0.8793], ["O", 0.7063, 0.1434, 0.9803], ["O", 0.5381, 0.2114, 0.4963], ["Si", 0.0639, 0.1291, 0.9417], ["O", 0.02, 0.6832, 0.6607], ["Ti", 0.1369, 0.4551, 0.8115], ["Ti", 0.4573, 0.7734, 0.5646], ["O", 0.527, 0.3006, 0.9503], ["O", 0.2632, 0.5542, 0.8136], ["Ti", 0.4372, 0.2558, 0.8575], ["Ti", 0.2617, 0.0121, 0.5692], ["Si", 0.0284, 0.5991, 0.6215], ["O", 0.9804, 0.1202, 0.8306], ["O", 0.8765, 0.399, 0.4431], ["O", 0.6538, 0.902, 0.951], ["O", 0.4053, 0.3231, 0.7242], ["O", 0.344, 0.8915, 0.4333], ["Si", 0.0714, 0.8101, 0.8621], ["Si", 0.0811, 0.0665, 0.8586], ["Ti", 0.1714, 0.3635, 0.912], ["Ti", 0.1582, 0.1943, 0.5061], ["O", 0.788, 0.7255, 0.7937], ["O", 0.225, 0.7933, 0.4906], ["Si", 0.6216, 0.341, 0.9186], ["O", 0.714, 0.0466, 0.5024], ["O", 0.869, 0.6302, 0.9403], ["Ti", 0.4116, 0.5984, 0.8023], ["Si", 0.3469, 0.2643, 0.6855], ["O", 0.2669, 0.4537, 0.9399], ["Si", 0.8076, 0.2129, 0.9542], ["O", 0.1536, 0.1442, 0.5609], ["O", 0.0974, 0.159, 0.8954], ["O", 0.5625, 0.3634, 0.8746], ["O", 0.1141, 0.1416, 0.4519], ["O", 0.1378, 0.024, 0.9599], ["Ti", 0.7234, 0.2968, 0.5752], ["O", 0.6486, 0.6947, 0.8964], ["Si", 0.0338, 0.6635, 0.7084], ["O", 0.3818, 0.9074, 0.5427], ["Ti", 0.7467, 0.7738, 0.5389], ["O", 0.0955, 0.573, 0.4463], ["Ti", 0.4962, 0.1273, 0.6153], ["O", 0.7379, 0.2564, 0.9148], ["O", 0.9984, 0.8013, 0.8203], ["O", 0.6022, 0.5743, 0.4542], ["O", 0.7046, 0.4106, 0.6122], ["Si", 0.4722, 0.3537, 0.7645], ["O", 0.8181, 0.8317, 0.8917], ["O", 0.0707, 0.1059, 0.7568], ["O", 0.4705, 0.4958, 0.7677], ["O", 0.499, 0.4187, 0.5202], ["O", 0.8687, 0.8361, 0.9778], ["O", 0.21, 0.8149, 0.8488], ["O", 0.9803, 0.5355, 0.7203], ["O", 0.3103, 0.2582, 0.5036], ["O", 0.7056, 0.611, 0.5386], ["Ti", 0.7257, 0.7741, 0.8551], ["Si", 0.1032, 0.5006, 0.4897], ["Ti", 0.8995, 0.3501, 0.4986], ["O", 0.4296, 0.8464, 0.9732], ["O", 0.6257, 0.1807, 0.5867], ["O", 0.8447, 0.3825, 0.6768], ["O", 0.7614, 0.3518, 0.525], ["O", 0.4507, 0.2096, 0.6584], ["O", 0.8129, 0.4391, 0.7534], ["Si", 0.2627, 0.9208, 0.8206], ["O", 0.8724, 0.8581, 0.5624], ["O", 0.046, 0.7024, 0.8923], ["Si", 0.4394, 0.3153, 0.494], ["O", 0.474, 0.9141, 0.8995], ["O", 0.3501, 0.8487, 0.6969], ["Si", 0.8498, 0.0558, 0.4853], ["O", 0.1862, 0.5741, 0.5182], ["O", 0.8602, 0.3284, 0.9781], ["Si", 0.5068, 0.9653, 0.8556], ["O", 0.5128, 0.9854, 0.6377], ["O", 0.6371, 0.1198, 0.4324], ["O", 0.6722, 0.4747, 0.9255], ["O", 0.2748, 0.9417, 0.6172], ["Si", 0.0095, 0.6123, 0.9287], ["O", 0.4116, 0.3727, 0.4488], ["O", 0.5273, 0.5939, 0.8423], ["O", 0.051, 0.6693, 0.5811], ["O", 0.4952, 0.9942, 0.4732], ["O", 0.4742, 0.6646, 0.5236], ["Si", 0.8395, 0.4058, 0.6297], ["O", 0.9173, 0.122, 0.9451]]}, "structure_after_r2scan": {"lattice_angstrom": [[11.355, 0.0, 0.0], [0.0, 11.355, 0.0], [0.0, 0.0, 33.538]], "sites_fractional": [["Ga", 0.0204, 0.0242, 0.4208], ["In", 0.2153, 0.2545, 0.4204], ["Ga", 0.9797, 0.4895, 0.4165], ["In", 0.2289, 0.7252, 0.4302], ["Ga", 0.4806, 0.9835, 0.4163], ["In", 0.7728, 0.2457, 0.4212], ["Ga", 0.5162, 0.4865, 0.4238], ["In", 0.7257, 0.7276, 0.4328], ["P", 0.104, 0.3793, 0.3742], ["P", 0.3783, 0.1377, 0.3833], ["P", 0.1132, 0.8661, 0.3847], ["P", 0.385, 0.617, 0.3877], ["P", 0.6235, 0.3664, 0.3808], ["P", 0.8997, 0.1296, 0.3753], ["P", 0.615, 0.8626, 0.383], ["P", 0.8734, 0.6352, 0.3834], ["Ga", 0.0004, 0.2507, 0.3335], ["In", 0.2481, 0.9969, 0.3412], ["Ga", 0.9964, 0.7528, 0.3397], ["In", 0.2553, 0.5042, 0.3388], ["Ga", 0.5002, 0.2505, 0.3388], ["In", 0.7504, 0.9971, 0.3409], ["Ga", 0.4968, 0.7445, 0.3403], ["In", 0.7494, 0.5012, 0.3391], ["P", 0.1144, 0.125, 0.2962], ["P", 0.3856, 0.375, 0.2962], ["P", 0.1144, 0.625, 0.2962], ["P", 0.3856, 0.875, 0.2962], ["P", 0.6144, 0.125, 0.2962], ["P", 0.8856, 0.375, 0.2962], ["P", 0.6144, 0.625, 0.2962], ["P", 0.8856, 0.875, 0.2962], ["Ga", 0.0, 0.0, 0.2539], ["In", 0.25, 0.25, 0.2539], ["Ga", 0.0, 0.5, 0.2539], ["In", 0.25, 0.75, 0.2539], ["Ga", 0.5, 0.0, 0.2539], ["In", 0.75, 0.25, 0.2539], ["Ga", 0.5, 0.5, 0.2539], ["In", 0.75, 0.75, 0.2539], ["P", 0.1144, 0.375, 0.2116], ["P", 0.3856, 0.125, 0.2116], ["P", 0.1144, 0.875, 0.2116], ["P", 0.3856, 0.625, 0.2116], ["P", 0.6144, 0.375, 0.2116], ["P", 0.8856, 0.125, 0.2116], ["P", 0.6144, 0.875, 0.2116], ["P", 0.8856, 0.625, 0.2116], ["Ga", 0.0, 0.25, 0.1693], ["In", 0.25, 0.0, 0.1693], ["Ga", 0.0, 0.75, 0.1693], ["In", 0.25, 0.5, 0.1693], ["Ga", 0.5, 0.25, 0.1693], ["In", 0.75, 0.0, 0.1693], ["Ga", 0.5, 0.75, 0.1693], ["In", 0.75, 0.5, 0.1693], ["P", 0.1144, 0.125, 0.127], ["P", 0.3856, 0.375, 0.127], ["P", 0.1144, 0.625, 0.127], ["P", 0.3856, 0.875, 0.127], ["P", 0.6144, 0.125, 0.127], ["P", 0.8856, 0.375, 0.127], ["P", 0.6144, 0.625, 0.127], ["P", 0.8856, 0.875, 0.127], ["Ga", 0.0069, 0.9974, 0.0851], ["In", 0.2496, 0.2532, 0.0825], ["Ga", 0.9952, 0.5044, 0.0862], ["In", 0.2523, 0.7463, 0.0839], ["Ga", 0.4949, 0.0053, 0.0862], ["In", 0.7495, 0.2533, 0.0816], ["Ga", 0.5033, 0.4914, 0.0817], ["In", 0.7522, 0.7457, 0.0859], ["P", 0.1152, 0.3969, 0.0415], ["P", 0.3862, 0.1244, 0.04], ["P", 0.1163, 0.8705, 0.0409], ["P", 0.3791, 0.6169, 0.0381], ["P", 0.6117, 0.3713, 0.0363], ["P", 0.8997, 0.1231, 0.043], ["P", 0.6154, 0.8806, 0.0488], ["P", 0.8734, 0.6109, 0.0425], ["Ga", 0.987, 0.2838, 0.0042], ["In", 0.2648, 0.9847, 0.9968], ["Ga", 0.9783, 0.7521, 0.0061], ["In", 0.2122, 0.5393, 0.9911], ["Ga", 0.5259, 0.1941, 0.9889], ["In", 0.7627, 0.9823, 0.0045], ["Ga", 0.5122, 0.7475, 0.0078], ["In", 0.7352, 0.5081, 0.9889], ["Ti", 0.7386, 0.762, 0.9438], ["Si", 0.1111, 0.3615, 0.6452], ["Ti", 0.4143, 0.87, 0.6477], ["O", 0.0826, 0.2566, 0.9566], ["Si", 0.707, 0.3436, 0.7817], ["O", 0.9593, 0.5346, 0.8068], ["O", 0.9908, 0.4669, 0.5098], ["O", 0.0194, 0.471, 0.924], ["O", 0.1673, 0.0243, 0.832], ["O", 0.8856, 0.9684, 0.4451], ["Ti", 0.8121, 0.5617, 0.7925], ["O", 0.4607, 0.0924, 0.8564], ["Ti", 0.1778, 0.707, 0.545], ["O", 0.106, 0.3881, 0.8581], ["O", 0.771, 0.7833, 0.4878], ["O", 0.7722, 0.2253, 0.7941], ["O", 0.3826, 0.2872, 0.8035], ["Ti", 0.0822, 0.2396, 0.7337], ["O", 0.6978, 0.4427, 0.818], ["Ti", 0.5924, 0.5383, 0.5109], ["O", 0.4643, 0.0674, 0.9584], ["O", 0.595, 0.8958, 0.8421], ["O", 0.2129, 0.8846, 0.7699], ["O", 0.6366, 0.6728, 0.9802], ["O", 0.6179, 0.8145, 0.5562], ["Ti", 0.8881, 0.117, 0.7792], ["O", 0.868, 0.1816, 0.4755], ["O", 0.8341, 0.3353, 0.5994], ["O", 0.0243, 0.2413, 0.536], ["Si", 0.4955, 0.9344, 0.947], ["O", 0.979, 0.7721, 0.7294], ["O", 0.1598, 0.3474, 0.4765], ["O", 0.1237, 0.8874, 0.5564], ["Si", 0.6065, 0.0829, 0.4803], ["Si", 0.9873, 0.9365, 0.5578], ["O", 0.2495, 0.3614, 0.6567], ["O", 0.3629, 0.8971, 0.8306], ["O", 0.1713, 0.6562, 0.7235], ["O", 0.0368, 0.3598, 0.687], ["O", 0.3852, 0.7162, 0.7725], ["O", 0.7448, 0.6362, 0.8399], ["Ti", 0.884, 0.821, 0.7694], ["O", 0.0831, 0.4765, 0.6198], ["Si", 0.0511, 0.1734, 0.5789], ["O", 0.8303, 0.9714, 0.7651], ["O", 0.4779, 0.7526, 0.6193], ["O", 0.0655, 0.6579, 0.968], ["Ti", 0.2774, 0.7718, 0.738], ["O", 0.1251, 0.3446, 0.772], ["O", 0.9145, 0.275, 0.734], ["O", 0.4032, 0.0953, 0.5771], ["O", 0.5829, 0.3074, 0.7623], ["O", 0.3013, 0.7029, 0.5732], ["O", 0.9815, 0.0519, 0.5884], ["O", 0.8716, 0.5674, 0.6163], ["O", 0.2857, 0.2749, 0.8878], ["Ti", 0.6285, 0.5406, 0.8652], ["O", 0.959, 0.0021, 0.5156], ["O", 0.262, 0.0384, 0.503], ["O", 0.2055, 0.1851, 0.7023], ["Ti", 0.3402, 0.9115, 0.487], ["Si", 0.9016, 0.4064, 0.7122], ["O", 0.0713, 0.2486, 0.6185], ["O", 0.0159, 0.9244, 0.8804], ["O", 0.6921, 0.1446, 0.9812], ["O", 0.5507, 0.1946, 0.5033], ["Si", 0.0459, 0.1249, 0.9394], ["O", 0.0324, 0.6691, 0.6602], ["Ti", 0.105, 0.4542, 0.8112], ["Ti", 0.4669, 0.7536, 0.5647], ["O", 0.5162, 0.3074, 0.9506], ["O", 0.2343, 0.5492, 0.8129], ["Ti", 0.4042, 0.2433, 0.8559], ["Ti", 0.2836, 0.9912, 0.5695], ["Si", 0.0117, 0.5996, 0.6182], ["O", 0.9399, 0.0897, 0.8296], ["O", 0.8825, 0.3885, 0.446], ["O", 0.6338, 0.8977, 0.9538], ["O", 0.3837, 0.3141, 0.7226], ["O", 0.3498, 0.888, 0.4322], ["Si", 0.025, 0.7957, 0.8592], ["Si", 0.0471, 0.0467, 0.8571], ["Ti", 0.1513, 0.3658, 0.9117], ["Ti", 0.1869, 0.1909, 0.5075], ["O", 0.7797, 0.7013, 0.7669], ["O", 0.234, 0.7832, 0.49], ["Si", 0.6017, 0.3349, 0.9143], ["O", 0.7215, 0.0282, 0.5029], ["O", 0.8453, 0.6217, 0.9433], ["Ti", 0.3844, 0.5875, 0.8033], ["Si", 0.3134, 0.2624, 0.6847], ["O", 0.2471, 0.4593, 0.938], ["Si", 0.7906, 0.2127, 0.9534], ["O", 0.1825, 0.1317, 0.5627], ["O", 0.0687, 0.143, 0.8921], ["O", 0.5348, 0.336, 0.8715], ["O", 0.1187, 0.1292, 0.4525], ["O", 0.1227, 0.0257, 0.9601], ["Ti", 0.6842, 0.3342, 0.5752], ["O", 0.6311, 0.6968, 0.8976], ["Si", 0.0348, 0.655, 0.7083], ["O", 0.3908, 0.8864, 0.5411], ["Ti", 0.7572, 0.7609, 0.5394], ["O", 0.1022, 0.5594, 0.4473], ["Ti", 0.4961, 0.1242, 0.6193], ["O", 0.7202, 0.2515, 0.9138], ["O", 0.9295, 0.7978, 0.8223], ["O", 0.6189, 0.5789, 0.4554], ["O", 0.6635, 0.4568, 0.6108], ["Si", 0.445, 0.3436, 0.7642], ["O", 0.7987, 0.8383, 0.8983], ["O", 0.0359, 0.1066, 0.7576], ["O", 0.4439, 0.4854, 0.7688], ["O", 0.5364, 0.3929, 0.5379], ["O", 0.8526, 0.8327, 0.9804], ["O", 0.1567, 0.7921, 0.8397], ["O", 0.9601, 0.5385, 0.7227], ["O", 0.3323, 0.2607, 0.514], ["O", 0.7157, 0.5978, 0.5359], ["Ti", 0.7031, 0.7874, 0.8607], ["Si", 0.1197, 0.4843, 0.4895], ["Ti", 0.9024, 0.334, 0.5016], ["O", 0.4129, 0.852, 0.9773], ["O", 0.6186, 0.2051, 0.5967], ["O", 0.8122, 0.4184, 0.6744], ["O", 0.7631, 0.3504, 0.5236], ["O", 0.408, 0.1974, 0.6566], ["O", 0.7852, 0.4356, 0.7524], ["Si", 0.2265, 0.9005, 0.8177], ["O", 0.8844, 0.8398, 0.5643], ["O", 0.0087, 0.6883, 0.8903], ["Si", 0.4655, 0.3092, 0.5051], ["O", 0.4514, 0.9043, 0.9025], ["O", 0.3585, 0.8316, 0.6968], ["Si", 0.8559, 0.0403, 0.4854], ["O", 0.2005, 0.5615, 0.518], ["O", 0.8461, 0.3282, 0.977], ["Si", 0.4694, 0.9501, 0.8571], ["O", 0.5251, 0.985, 0.6438], ["O", 0.6395, 0.1187, 0.4351], ["O", 0.6541, 0.4701, 0.9161], ["O", 0.2904, 0.9281, 0.6184], ["Si", 0.9846, 0.6059, 0.9295], ["O", 0.4604, 0.3945, 0.466], ["O", 0.4893, 0.5806, 0.8463], ["O", 0.0554, 0.6671, 0.5791], ["O", 0.504, 0.9831, 0.4736], ["O", 0.4814, 0.6371, 0.5257], ["Si", 0.7993, 0.4486, 0.6274], ["O", 0.8998, 0.1198, 0.946]]}, "definitions": "The barrier for holes is the channel's valence edge less the insulator's, and that for electrons is the insulator's conduction edge less the channel's. By our own rule, the glass's valence edge passes over one filled level for every 20 anions, which in oxides usually puts it 0.2 to 0.7 eV under the highest, and with nitrogen can put it further. Its conduction edge passes over up to as many empty levels that are spread over fewer than ten atoms.", "run_times": ["r²SCAN and HSE06 on the channel's crystal in our DFT code (8 atoms): 85 s on 16 vCPUs (Intel Xeon).", "melt, quench and vibrations of the glass with PET-MAD, 6 runs (108 atoms): 1,523 to 1,794 s each on 4 vCPUs (AMD EPYC).", "r²SCAN relaxation of the glass in our DFT code, 6 runs (108 atoms): 120 to 545 s each on 16 vCPUs (AMD EPYC, Intel Xeon).", "levels of the glass in our DFT code, once with HSE06 and twice with dielectric-dependent PBE0, 6 runs (108 atoms): 301 to 599 s each on 16 vCPUs (AMD EPYC, Intel Xeon).", "melt and quench of the insulator on the channel with PET-MAD, 10 runs (238 atoms): 766 to 1,601 s each on 16 vCPUs (AMD EPYC, Intel Xeon).", "r²SCAN relaxation of the stack in our DFT code, 10 runs (238 atoms): 201 to 669 s each on 16 vCPUs (AMD EPYC, Intel Xeon)."]}